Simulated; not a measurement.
{"formula": "Hf3Mo3AsP2", "space_group": "P-62m", "property": "plasma frequency and Fermi velocity", "method": {"name": "r²SCAN", "program": "The DFT code and BoltzTraP2 26.3.1", "known_error": "In our tests on 28 metals, its plasma frequencies missed the measured ones by 13% in the median and were mostly too high, most of all in the magnets Fe and FeSn, at 1.7 and 2.6 times the measured."}, "notes": ["BoltzTraP2 interpolated the bands from 294 irreducible k-points. The sums over the Fermi surface are at 300 K, without spin–orbit coupling. The plasma frequency is Drude's, unscreened. All electrons are taken to have one mean free path λ, which isn't calculated. Correlations that make electrons heavier are left out."], "values": {"plasma_frequency_eV": 2.32, "rms_fermi_velocity_1e5_m_per_s": 2.92, "resistivity_times_mean_free_path_1e-16_ohm_m2": 29.6, "lowest_plasma_frequency_eV": 1.9, "highest_plasma_frequency_eV": 3.0, "resistivity_times_mean_free_path_along_best_axis_1e-16_ohm_m2": 18.0, "resistivity_times_mean_free_path_along_worst_axis_1e-16_ohm_m2": 43.7}, "structure": {"cell": {"a": 6.951, "c": 3.46}, "sites": [["Hf", "3f", 0.4068, 0, 0], ["Mo", "3g", 0.7397, 0, 0.5], ["As", "1a", 0, 0, 0], ["P", "2d", "1/3", "2/3", 0.5]], "relaxed_in": "r²SCAN", "starting_structure": "a calculated one from the Open Quantum Materials Database"}, "ground_state": {"method": "r²SCAN", "program": "dft", "energy_above_hull_meV_per_atom": 76, "magnetic_order": "none"}, "notes_on_the_results": {"notes": ["The plasma frequency is 1.90 eV in the ab plane and 3.00 along c, with a root mean square of 2.32. On their own k-mesh, these sums have 0.39 states per eV and atom at the Fermi level.", "The resistivity times λ is 43.7 × 10⁻¹⁶ Ω m² in the ab plane and 18.0 along c, with a harmonic mean of 29.6."]}, "run_times": {"this_property": ["r²SCAN single point with band energies, 2 runs (9 atoms, 396 k-points): 16 s (bands at 64 k-points) and 25 s (bands at 140 k-points) on 4 vCPUs (AMD EPYC).", "r²SCAN single point with band energies, 3 runs (9 atoms, 396 k-points): from 15 s (bands at 294 k-points) to 19 s (bands at 320 k-points) on 16 vCPUs (AMD EPYC), summing to 50 s.", "BoltzTraP2, band interpolation and Boltzmann transport, 3 runs (9 atoms, 6 bands): from 3 s (64 irreducible k-points) to 3 s (294 irreducible k-points) on 4 vCPUs (Intel Xeon), summing to 9 s.", "Together these used 17 vCPU-minutes."]}}